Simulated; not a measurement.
{"formula": "CoNi2", "space_group": "I4_1/amd", "property": "electric field gradients and quadrupole couplings", "method": {"name": "r²SCAN", "program": "our DFT code", "known_error": "In our tests on 74 crystals, none a known magnet or with a U, 83 quadrupole couplings lay typically 10% from the measured ones, but small ones can be far off, and in four salts with nearly degenerate d orbitals Fe's Mössbauer splittings were mostly 1.6 to 3 times too large."}, "notes": ["The gradients are for atoms at rest. Vzz is the tensor's principal value of largest size. A coupling is the size of eQVzz/h, for the isotope's tabulated quadrupole moment Q (Stone, IAEA, INDC(NDS)-0833, 2021). A site's number counts its element's sites in the structure's order.", "The gradients are those of the magnetic state, whose order, uneven filling of the orbitals or slight distortion can give a site a gradient or an asymmetry that the structure's symmetry forbids. Where it makes a site's atoms differ, the largest is given. An NQR line leaves out the hyperfine field of that order, which would split it.", "The remaining notes are on the crystal's structure and ground state.", "r²SCAN puts the magnetic metals Cr, Fe and Co too low in energy beside many of their compounds, so one that has been made can seem unstable, most of all where that element is among its competing phases.", "r²SCAN can give a metal moments that are too large, or that the real one lacks, and can choose the wrong order."], "caution": "Some of these results are doubtful; see the notes after them.", "values": {"sites": {"Co": {"Vzz_1e21_V_per_m2": -2.79, "asymmetry": 0.69, "Vzz_axis": "at right angles to c", "isotope": "59Co", "quadrupole_coupling_size_MHz": 28.3, "highest_NQR_line_MHz": 5.76}, "Ni1": {"Vzz_1e21_V_per_m2": -0.81, "asymmetry": 0.42, "isotope": "61Ni", "quadrupole_coupling_size_MHz": 3.17, "highest_NQR_line_MHz": 1.63}, "Ni2": {"Vzz_1e21_V_per_m2": -0.83, "asymmetry": 0.56, "isotope": "61Ni", "quadrupole_coupling_size_MHz": 3.23, "highest_NQR_line_MHz": 1.7}}}, "structure": {"origin_choice": 2, "cell": {"a": 3.524, "c": 20.503}, "sites": [["Co", "8e", 0, 0.25, 0.29], ["Ni", "8e", 0, 0.25, 0.1246], ["Ni", "8e", 0, 0.25, 0.7914]], "relaxed_in": "r²SCAN", "starting_structure": "a calculated one from the Alexandria database"}, "ground_state": {"method": "r²SCAN", "program": "our DFT code", "energy_above_hull_meV_per_atom": 13, "magnetic_order": "ferromagnetic"}, "notes_on_the_results": {"notes": ["By Löwdin's projections, Co's d orbitals hold 7.72 electrons, and dxy + dx²−y² − (dxz + dyz)/2 − dz² is −0.10, with z along the axis of Vzz. These counts move charge from anions to cations, so they compare only between sites with like neighbours, and to about 0.03 electron. A positive imbalance makes Vzz more positive, but uneven p orbitals, which aren't counted, often outweigh it.", "The gradient at Ni1 and Ni2 is less sure than the known error says. In our repeats of gradients over 0.3 × 10²¹ V/m² that passed our other checks, our DFT code's and VASP's sizes differed by over a quarter at 17 of 48 sites of Ni and 12 of 44 of Ir, against 4% of all others.", "At Ni1 and Ni2, a coarser mesh of k-points may change the gradient by up to a quarter, or by 0.04 × 10²¹ V/m² where it is small.", "The remaining notes are on the crystal's structure and ground state.", "Another structure of this formula, one from Alexandria in space group Immm, lies 8 meV per atom below the crystal."]}, "run_times": {"this_property": ["Our DFT code, r²SCAN single point with electric field gradients, 2 runs (12 atoms, spin-polarised): 57 s (675 k-points) and 66 s (1,600 k-points) on 16 vCPUs.", "Our DFT code, r²SCAN single point (12 atoms, 675 k-points, spin-polarised): 48 s on 16 vCPUs (AMD EPYC).", "Together these used 46 vCPU-minutes."]}}